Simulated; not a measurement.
{"formula": "Mo2Ni3Si", "space_group": "P6_3/mmc", "property": "magnetic ground state among collinear orders", "method": {"name": "r²SCAN", "program": "dft", "known_error": "On metals of V to Ni other than oxides and halides in our tests, it told rightly whether a magnet has a net moment or is an antiferromagnet in 82 of 96, made strong magnets' net moments 14% too large on average, and gave moments to 13 of 22 that have no magnetic order. Its competing phases and elements may have used any of our builds. Put on one zero, their energies agreed within 0.13 meV per atom in nine of ten, but about one magnetic run in fifty ended in another state."}, "notes": ["The moments are spins alone, and a site's is that within a sphere whose radius is about 0.4 of its atom's shortest bond.", "Plain r²SCAN's moments in the antiferromagnetic metals that we tested were about right where the measured ones are large, but 1 to 2 μB too high where those are about 2 μB or less. Plain r²SCAN also gives moments, small or large, to many metals that have no magnetic order."], "caution": "Some of these results are doubtful; see the notes after them.", "structure": {"cell": {"a": 4.725, "c": 7.468}, "sites": [["Mo", "4f", "1/3", "2/3", 0.0661], ["Ni", "6h", 0.8304, 0.6608, 0.25], ["Si", "2a", 0, 0, 0]], "relaxed_in": "r²SCAN", "starting_structure": "a calculated one from the Materials Project"}, "values": {"magnetic_order": "antiferromagnetic", "kind_of_order_is_decided_in_this_method": false, "net_moment_μB_per_formula_unit": 0.0, "site_moments_μB": {"Mo": [0.18, -0.18], "Ni": [0.43, -0.43]}, "list_of_orders": [{"order": "parallel spins (0.1 μB on Mo)", "energy_meV_per_magnetic_atom": 0}, {"order": "the ground state's order (spins opposed in half of the Mo–Ni pairs at 2.72 Å, none at 2.73 Å, half of the Mo–Mo pairs at 2.90 Å and half of the Ni–Ni pairs at 3.98 Å)", "energy_meV_per_magnetic_atom": 0.0}, {"order": "spins opposed in all of the Mo–Ni pairs at 2.72 Å, none at 2.73 Å and all of the Ni–Ni pairs at 3.98 Å (0.2 μB on only half of the Mo)", "energy_meV_per_magnetic_atom": 6.2}]}, "ground_state": {"method": "r²SCAN", "program": "dft", "energy_above_hull_meV_per_atom": 7}, "notes_on_the_results": {"notes": ["By their coarse meshes of k-points, the list's energies can be several meV off.", "The crystal lies 7 meV per atom above another structure of this formula, one from our own calculations in space group R-3m.", "The magnetic order is undecided, since the lowest states are too close to rank with confidence. One of them has a net moment of 1.5 μB per formula unit, and the values are for another. Spins are parallel out to 2.40 Å, and opposed in half of the Ni–Ni pairs at 3.98 Å and in none at 4.09 Å. The spins form (001) layers 3.7 Å apart, two up and two down. DFT often gives a metal weak moments that the real one lacks, so this one's may not be real.", "This is the lowest state found from 16 collinear starts. The list's distances and energies, per Ni, are from rougher runs with fewer k-points, on the structure relaxed from parallel spins. With the two compared states relaxed and with the full k-points, this state lies 0.4 meV per Ni below parallel spins. The list leaves out further states, from +6.3 up."]}}